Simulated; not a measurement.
{"title": "The residual resistivity of TiN (rock salt) with Cl on sites of N, 2.9 for each 100 of all its sites, which is 6% of its N sites", "composition, at.%": {"Ti": 50.0, "N": 47.1, "Cl": 2.9}, "the perfect crystal": "TiN (rock salt), Fm-3m (225)", "series": ["The residual resistivity of TiN (rock salt) with Cl on sites of N", "The residual resistivity of TiN (rock salt) with defects, about 3 for each 100 of all the crystal's sites", "The residual resistivity of nitrides with Cl on sites of N, about 3 for each 100 of all the crystal's sites"], "method": "The Kubo–Greenwood formula, summed by our own script on the levels and velocities of plane-wave PAW DFT in VASP 6.6.1, in r²SCAN, PBEsol and LDA, all on structures that PBEsol relaxed at 520 eV on 2×2×2 k-points. Each method has one self-consistent run on each cell, on 8 other inequivalent k-points, at 400 eV, with a Gaussian smearing of 0.1 eV and the PBE PAW datasets N, Cl and Ti_pv. The runs have no spin, and no moments were tried. A periodic cell conducts perfectly by itself, so each one's conductivity, as a mean over directions, was summed with an added scattering rate η of 0.1 to 0.5 eV (a Lorentzian's half width), and fitted to 1/(ρ + aη) + cη. The result is the cells' mean ρ, and the extrapolation is our own. The atoms are at rest, so it leaves out phonons, as well as grain boundaries, surfaces, spin–orbit coupling and localisation beyond the cell.", "structures found by": "Three supercells of different shapes each had 104 Ti and 104 N sites. In each, 6 random N atoms were replaced by Cl. Each cell was shaken and relaxed on the learned potential PET-MAD, and PBEsol then relaxed its atoms and its cell. The disorder is frozen in, and wasn't annealed. We didn't calculate whether the crystal would hold so much, or would hold it in this form, so a real film may instead have other defects, clusters or a second phase.", "our tests": "We compared about 680 of our results with about 3 defects for each 100 sites, in PBEsol, with the dilute limit by another method and program, which they needn't match exactly. In hosts with ample carriers, about 530 defects with no spin gave a median of 0.99 times that limit, with four fifths between 0.78 and 1.22 times, and all between 0.3 and 2.5. Another 70 weak scatterers, whose limit is under 5 µΩ·cm, gave 0.8 to 2.3 times, and 34 that were run with spin 0.2 to 1.9. In semimetals and other hosts with few carriers, 46 gave 0.1 to 3.3 times. That leaves out the cases that we call unresolved and ten whose guests lay in another place, and no larger amount was compared. The functionals share these errors, so their spread is no bound on them.", "lab check": "This method narrowly passed its lab check on crystals. r²SCAN (or PBEsol, for three with moments) was off by a factor of 1.32 on average, where our limit for passing is 1.35, against the measured residual resistivities of 21 crystals with 2 to 26% of vacancies or solutes. It gave 0.6 to 1.3 times the measured value, but 3.5 times for one nitride whose perfect crystal is unstable. It put in the right order all ten pairs that differ only in amount, and whose measured values differ by over 20%. None had interstitials or exchanged atoms, and none was of NiAl, TiN, Ru, Mo, Rh or Ir.", "results": {"r²SCAN": {"the residual resistivity, in µΩ·cm": 30.5, "the same from each cell alone, µΩ·cm": [32.7, 33.7, 25.0], "the same from η of 0.2 to 0.6 eV, µΩ·cm": 32.2, "the same for the perfect crystal, which should give zero, µΩ·cm": 0.2, "states at the Fermi level, per eV and atom": 0.42, "the perfect crystal's states there": 0.41}, "PBEsol": {"the residual resistivity, in µΩ·cm": 30.2, "the same from each cell alone, µΩ·cm": [32.4, 33.3, 24.8], "the same from η of 0.2 to 0.6 eV, µΩ·cm": 31.9, "the same for the perfect crystal, which should give zero, µΩ·cm": 0.2, "states at the Fermi level, per eV and atom": 0.43, "the perfect crystal's states there": 0.42}, "LDA": {"the residual resistivity, in µΩ·cm": 30.4, "the same from each cell alone, µΩ·cm": [32.5, 33.6, 25.1], "the same from η of 0.2 to 0.6 eV, µΩ·cm": 32.1, "the same for the perfect crystal, which should give zero, µΩ·cm": 0.2, "states at the Fermi level, per eV and atom": 0.43, "the perfect crystal's states there": 0.42}}, "the methods' range, as % of their mean": 1, "the resistivity over the number of defects for each 100 of all the sites, µΩ·cm": {"r²SCAN": 11, "PBEsol": 10, "LDA": 11}, "each element's rough share of the states at the Fermi level within the atoms' spheres, in r²SCAN, %": {"Ti": 90, "N": 9, "Cl": 0}, "the relaxed cells, in PBEsol": {"density, g/cm³": 5.42, "the perfect crystal's density, g/cm³": 5.51, "swelling over the perfect crystal with as many sites, % by volume (unsure by 0.5 points or more)": 3.5, "the largest principal strain of any cell against the perfect crystal, at equal volumes, % (unsure by up to 2 points)": 0.2, "rms move of the atoms from their sites, Å": 0.12, "shortest and typical distance from an atom of the first element to the nearest of the second, Å": {"Cl–Cl": [2.76, 4.59], "Cl–N": [2.85, 2.94], "Cl–Ti": [2.25, 2.37], "N–N": [2.85, 2.95], "N–Ti": [1.9, 2.1], "Ti–Ti": [2.64, 2.85]}}, "the first cell": {"vectors, Å": [[6.383, -8.515, 6.393], [-10.654, -6.396, 0.002], [4.256, -6.383, -10.65]], "atoms, Å": [["N", -2.24, -17.05, -4.25], ["N", -2.14, -8.52, -8.52], ["N", 6.4, -14.91, -2.13], ["N", 8.51, -12.79, -2.2], ["N", -0.02, -17.05, -2.14], ["N", 2.21, -10.64, -6.41], ["N", 4.25, -8.52, -6.4], ["N", -4.26, -12.79, -6.4], ["N", 2.12, -12.68, -4.36], ["N", 4.26, -10.64, -4.26], ["N", -4.35, -14.93, -4.26], ["N", 2.13, -14.9, -2.13], ["N", 4.26, -12.76, -2.14], ["N", 6.36, -10.64, -2.12], ["N", -2.13, -14.91, -2.13], ["N", -4.25, -8.63, -6.29], ["N", 4.26, -14.82, 0.01], ["N", 6.47, -12.77, 0.0], ["N", -2.15, -17.04, 0.02], ["N", 0.01, -8.51, -6.39], ["N", 2.13, -6.39, -6.4], ["N", -6.47, -10.67, -6.39], ["N", -2.13, -12.78, -4.28], ["N", -0.03, -10.58, -4.27], ["N", 2.13, -8.57, -4.27], ["N", 4.24, -6.37, -4.34], ["N", -4.19, -10.65, -4.24], ["N", 0.01, -12.79, -2.13], ["N", 2.13, -10.65, -2.11], ["N", 4.24, -8.5, -2.12], ["N", -4.29, -12.78, -2.12], ["N", -0.01, -14.89, 0.09], ["N", 4.26, -10.72, 0.0], ["N", -4.28, -14.9, 0.01], ["N", -4.26, -6.39, -4.23], ["N", 4.16, -12.77, 2.16], ["N", 6.38, -10.64, 2.14], ["N", -2.15, -14.83, 2.14], ["N", -2.13, -8.51, -4.24], ["N", -0.01, -6.38, -4.26], ["N", -6.4, -8.52, -4.24], ["N", -2.13, -10.65, -2.05], ["N", -0.01, -8.5, -2.12], ["N", 2.12, -6.36, -2.13], ["N", -6.41, -10.65, -2.11], ["N", -2.15, -12.77, 0.0], ["N", 0.0, -10.63, 0.0], ["N", 2.11, -8.43, 0.01], ["N", -4.29, -10.64, 0.0], ["N", 0.01, -12.76, 2.14], ["N", 2.12, -10.64, 2.12], ["N", 4.24, -8.51, 2.13], ["N", -4.3, -12.78, 2.12], ["N", -6.4, -6.38, -2.13], ["N", 2.11, -12.77, 4.34], ["N", 4.26, -10.65, 4.27], ["N", -4.27, -14.93, 4.26], ["N", -4.27, -8.51, -2.12], ["N", -2.15, -6.38, -2.12], ["N", 0.0, -4.26, -2.13], ["N", -8.53, -8.54, -2.13], ["N", -2.14, -8.5, -0.01], ["N", -0.1, -6.39, 0.0], ["N", 2.13, -4.26, 0.08], ["N", -6.39, -8.44, 0.0], ["N", -2.14, -10.64, 2.05], ["N", 0.0, -8.51, 2.12], ["N", 2.13, -6.39, 2.14], ["N", -6.4, -10.67, 2.13], ["N", -2.15, -12.76, 4.27], ["N", -0.02, -10.63, 4.26], ["N", 2.14, -8.52, 4.26], ["N", 4.25, -6.41, 4.33], ["N", 0.0, -17.05, -6.38], ["N", -6.4, -4.26, -0.07], ["N", 6.46, -17.02, -4.25], ["N", 8.52, -14.94, -4.26], ["N", -0.02, -19.28, -4.26], ["N", -4.26, -6.39, 0.0], ["N", -2.13, -4.26, 0.01], ["N", -0.01, -2.14, 0.0], ["N", -8.53, -6.46, 0.0], ["N", -4.27, -8.51, 2.05], ["N", -2.14, -6.38, 2.12], ["N", 0.01, -4.26, 2.14], ["N", -4.27, -14.92, -8.51], ["N", 2.13, -14.91, -6.4], ["N", 4.27, -12.77, -6.4], ["N", 6.37, -10.66, -6.39], ["N", -2.12, -15.0, -6.37], ["N", 4.36, -14.89, -4.27], ["N", 6.38, -12.78, -4.26], ["N", -2.14, -12.76, -8.5], ["N", -0.01, -10.64, -8.52], ["N", 2.15, -8.53, -8.53], ["N", 4.27, -6.42, -8.52], ["N", -4.26, -10.65, -8.54], ["N", -0.01, -12.78, -6.4], ["Cl", 0.02, -14.96, -4.26], ["Cl", -2.11, -10.67, -6.39], ["Cl", 2.11, -12.77, 0.0], ["Cl", 2.13, -4.24, -4.25], ["Cl", 4.23, -6.37, -0.01], ["Cl", 2.07, -17.0, -4.25], ["Ti", 6.36, -12.78, -6.38], ["Ti", 2.1, -19.42, -4.27], ["Ti", 4.49, -17.02, -4.26], ["Ti", 6.39, -14.88, -4.26], ["Ti", 8.49, -12.82, -4.26], ["Ti", -0.03, -12.73, -8.52], ["Ti", 2.14, -10.64, -8.54], ["Ti", 4.28, -8.53, -8.52], ["Ti", -2.15, -17.01, -6.39], ["Ti", 0.04, -14.94, -6.66], ["Ti", 2.15, -12.8, -6.4], ["Ti", 4.23, -10.63, -6.4], ["Ti", -0.3, -17.33, -4.26], ["Ti", 2.41, -14.65, -4.28], ["Ti", 4.29, -12.76, -4.28], ["Ti", 6.38, -10.68, -4.25], ["Ti", 0.0, -19.19, -2.14], ["Ti", 2.12, -17.04, -1.86], ["Ti", 4.25, -14.9, -2.13], ["Ti", 6.37, -12.77, -2.14], ["Ti", -4.26, -12.79, -8.49], ["Ti", -2.15, -10.62, -8.78], ["Ti", 0.01, -8.53, -8.49], ["Ti", 2.14, -6.43, -8.53], ["Ti", -4.3, -14.93, -6.41], ["Ti", -2.12, -13.06, -6.38], ["Ti", 0.27, -10.63, -6.42], ["Ti", 2.14, -8.49, -6.44], ["Ti", 4.23, -6.41, -6.38], ["Ti", -2.4, -14.92, -4.22], ["Ti", -0.04, -12.52, -4.29], ["Ti", 2.15, -10.61, -4.25], ["Ti", 4.29, -8.54, -4.27], ["Ti", -2.16, -17.0, -2.12], ["Ti", 0.04, -14.91, -1.86], ["Ti", 2.12, -12.78, -2.39], ["Ti", 4.23, -10.65, -2.13], ["Ti", -0.05, -17.07, 0.04], ["Ti", 2.13, -15.14, 0.04], ["Ti", 4.48, -12.77, -0.01], ["Ti", 6.41, -10.65, 0.02], ["Ti", -4.49, -10.67, -6.41], ["Ti", -2.09, -8.29, -6.38], ["Ti", 0.03, -6.38, -6.38], ["Ti", 8.52, -12.79, -0.25], ["Ti", -4.24, -12.78, -4.28], ["Ti", -2.18, -10.62, -3.99], ["Ti", -0.04, -8.54, -4.26], ["Ti", 2.09, -6.63, -4.28], ["Ti", -4.32, -14.91, -2.1], ["Ti", -2.13, -12.82, -2.16], ["Ti", 0.03, -10.64, -2.09], ["Ti", 2.12, -8.49, -2.12], ["Ti", 4.23, -6.38, -2.4], ["Ti", -2.16, -14.92, -0.01], ["Ti", -0.25, -12.74, 0.01], ["Ti", 2.11, -10.39, 0.0], ["Ti", 4.27, -8.75, 0.01], ["Ti", -2.15, -16.77, 2.15], ["Ti", 0.02, -14.88, 2.13], ["Ti", 2.14, -12.78, 2.39], ["Ti", 4.22, -10.63, 2.15], ["Ti", -6.15, -10.64, -4.23], ["Ti", -4.24, -8.51, -4.24], ["Ti", -2.16, -6.38, -4.23], ["Ti", -0.25, -4.25, -4.24], ["Ti", -4.29, -10.66, -2.09], ["Ti", -2.13, -8.49, -2.12], ["Ti", -0.01, -6.36, -2.15], ["Ti", 2.13, -4.27, -1.86], ["Ti", -4.05, -12.77, 0.0], ["Ti", -2.15, -10.6, 0.0], ["Ti", -0.04, -8.52, 0.0], ["Ti", 1.86, -6.42, 0.02], ["Ti", -4.31, -14.89, 2.14], ["Ti", -2.15, -12.81, 2.16], ["Ti", 0.03, -10.65, 2.12], ["Ti", 2.14, -8.48, 2.15], ["Ti", 4.24, -6.4, 2.39], ["Ti", -2.14, -14.91, 4.27], ["Ti", -0.05, -12.74, 4.3], ["Ti", 2.13, -10.63, 4.25], ["Ti", 4.27, -8.56, 4.26], ["Ti", -6.42, -8.52, -2.15], ["Ti", -4.29, -6.4, -2.11], ["Ti", -2.12, -4.25, -2.1], ["Ti", 0.02, -2.16, -2.14], ["Ti", -6.37, -10.39, 0.01], ["Ti", -4.25, -8.5, 0.02], ["Ti", -2.13, -6.39, 0.0], ["Ti", -0.04, -4.25, 0.02], ["Ti", -4.31, -10.69, 2.1], ["Ti", -2.12, -8.49, 2.1], ["Ti", 0.0, -6.37, 2.14], ["Ti", 2.14, -4.28, 2.13], ["Ti", -4.25, -12.79, 4.26], ["Ti", -2.14, -10.62, 4.0], ["Ti", 0.0, -8.53, 4.23], ["Ti", -8.55, -8.49, 0.02], ["Ti", -6.37, -6.43, -0.01], ["Ti", -4.23, -4.27, -0.02], ["Ti", -2.13, -2.14, 0.01], ["Ti", 6.36, -8.53, 6.38], ["Ti", -6.42, -8.52, 2.13]]}, "run_times": ["relaxations with the learned potential PET-MAD, and not DFT, 4 runs (208 atoms): 31 to 112 s each on 4 vCPUs (AMD EPYC).", "PBEsol relaxation, in VASP, 4 runs (208 atoms): 1,105 to 2,956 s each on 32 vCPUs (AMD EPYC, Intel Xeon).", "r²SCAN single point with optical matrix elements, in VASP, 6 runs (208 atoms): 2,061 to 4,733 s each on 32 vCPUs (AMD EPYC).", "PBEsol single point with optical matrix elements, in VASP, 6 runs (208 atoms): 1,160 to 2,763 s each on 32 vCPUs (AMD EPYC, Intel Xeon).", "LDA single point with optical matrix elements, in VASP, 6 runs (208 atoms): 1,536 to 3,245 s each on 32 vCPUs (AMD EPYC, Intel Xeon)."]}